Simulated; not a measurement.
{"formula": "CuCrP2S6", "space_group": "P2_1/c", "property": "orbital make-up of the electronic states", "method": {"name": "r²SCAN+rVV10, with Löwdin's projections of the states", "program": "our DFT code", "known_error": "In our tests on 61 crystals, our DFT code and VASP agreed within 0.05 eV on a centre and 1 point on a share nine times in ten, but another choice of orbitals often changes a share by 10 to 60% of itself, and typically moves a centre by 0.1 eV, or by 0.3 for an early metal's d and 0.7 for a metal's p."}, "notes": ["Our DFT code projects the states on free atoms' orbitals, made orthogonal by Löwdin's method, and our own script averages over energy, so counts and shares are approximate.", "A shell's centre is the mean energy of the middle 80% of its filled states, over all its element's atoms, and its marks are the means around their 10% and 90% points. Its count includes its share of the bonds, so a formally empty shell has one too.", "Energies are from the valence-band top, and states are counted down to −12 eV, or −17 for Cr 3d, P 3p and S 3p. A shell may have gaps between its marks, so its centre is a mean and needn't be a level. Weight in a distant band can pull a mark far out, and the centre too.", "The shares of the highest filled and the lowest empty state are means over any states that are degenerate with them. Those within 0.3 eV can differ, since a flatter band nearby can outweigh that state.", "The rest of the states lies in shells that aren't named, such as most elements' outer s, or in no orbital, as between the atoms. Most metals' empty p shells aren't projected on, so their neighbours' counts and shares take in part of that weight.", "The remaining notes are on the crystal's structure and ground state.", "A measured crystal that otherwise matches it is reported with a distortion to a lower symmetry, which the calculated one lacks.", "Without a U, the gap in r²SCAN+rVV10 of a compound with moments on an open d shell can be several times too narrow.", "r²SCAN+rVV10 can choose the wrong magnetic order, or give one to a crystal that really has none."], "caution": "The crystal's structure or ground state is in some doubt; see the notes after the results.", "values": {"filled_shells": {"Cu 3d": {"electrons_per_atom": 9.7, "centre_eV": -1.33, "lower_mark_eV": -3.2, "upper_mark_eV": -0.4}, "Cr 3d": {"electrons_per_atom": 4.7, "centre_eV": -2.12, "lower_mark_eV": -5.0, "upper_mark_eV": -0.7}, "P 3p": {"electrons_per_atom": 2.9, "centre_eV": null, "lower_mark_eV": null, "upper_mark_eV": -2.4}, "S 3p": {"electrons_per_atom": 4.5, "centre_eV": -3.04, "lower_mark_eV": -6.5, "upper_mark_eV": -0.6}}, "shares_within_0.3_eV_of_the_valence_band_top_percent": {"S 3p": 55, "Cu 3d": 29, "Cr 3d": 9, "P 3p": 2, "the rest": 5}, "shares_within_0.3_eV_of_the_conduction_band_bottom_percent": {"Cr 3d": 49, "S 3p": 30, "P 3p": 9, "Cu 3d": 1, "the rest": 11}, "shares_of_the_highest_filled_state_percent": {"S 3p": 60, "Cu 3d": 22, "Cr 3d": 11, "P 3p": 3, "the rest": 3}, "shares_of_the_lowest_empty_state_percent": {"Cr 3d": 48, "S 3p": 28, "P 3p": 11, "Cu 3d": 1, "the rest": 11}}, "structure": {"cell": {"a": 5.936, "b": 10.295, "c": 13.448, "beta": 106.62}, "sites": [["Cu", "4e", 0.179, 0.2517, 0.1394], ["Cr", "4e", 0.2514, 0.585, 0.2492], ["P", "4e", 0.2057, 0.5859, 0.6678], ["P", "4e", 0.3115, 0.5787, 0.836], ["S", "4e", -0.0033, 0.0605, 0.6223], ["S", "4e", 0.0224, 0.571, 0.3744], ["S", "4e", 0.0228, 0.7476, 0.1299], ["S", "4e", 0.4667, 0.7417, 0.3802], ["S", "4e", 0.4857, 0.5806, 0.1266], ["S", "4e", 0.4903, 0.072, 0.8695]], "relaxed_in": "r²SCAN+rVV10", "starting_structure": "a calculated one from the Materials Project"}, "ground_state": {"method": "r²SCAN+rVV10", "program": "our DFT code", "energy_above_hull_meV_per_atom": 0, "magnetic_order": "antiferromagnetic", "kind_of_order_is_decided_in_this_method": false}, "notes_on_the_results": {"notes": ["Part of P 3p lies far down, among the s bands, which pull its lower mark down to −13.6 eV, and can pull its centre too, which comes out at −7.42 eV, so neither is given as a value.", "The remaining notes are on the crystal's structure and ground state.", "The magnetic order is undecided, since the lowest states are too close to rank with confidence.", "The gap depends on the order: in r²SCAN+rVV10 and on the same k-points, another state, with a net moment of 3.0 μB per formula unit, has a gap that is 0.08 eV narrower."]}, "run_times": {"this_property": ["Our DFT code, r²SCAN+rVV10 single point with density of states (40 atoms, 45 k-points, 300-point k-mesh for the density of states, spin-polarised): 16 min on 16 vCPUs (AMD EPYC)."]}}